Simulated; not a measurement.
{"film": "amorphous In–Ga–Zn oxide (In:Ga:Zn = 1:4:1)", "defect": "none", "method": "Plane-wave PAW DFT in VASP 6.6.1, with the potentials In_d, Ga_d_GW, Zn, O and H, at 450 eV, in a periodic amorphous cell of about 72 metal atoms, made self-consistent at the one k-point (¼, ¼, ¼). Each run begins with a rough one in PBEsol, which in a charged cell gives a BRMIX warning, as it starts from neutral atoms. Every run is a single point at a structure that r²SCAN relaxed in our DFT code, in a cell that a learned potential had quenched. r²SCAN and LAK are meta-GGAs, and HSE06 is a screened hybrid. A quadrupole coupling, as NMR sees it, is C_Q = eQV_zz/h, where V_zz is the largest principal value in size of the electric field gradient at the nucleus, with the atoms at rest and no spin. η is that tensor's asymmetry, from 0 to 1, and near 1 the sign of C_Q means little. Q is 2.85783 for ²H, −25.58 for ¹⁷O, 772 for ¹¹⁵In, 107 for ⁷¹Ga and 122 for ⁶⁷Zn, in mb (Pyykkö, Mol. Phys. 116, 1328, 2018), the last good to 8%. The cores are frozen, so their polarisation is left out. Semicore r²SCAN frees the s and p shells under the metals' d shells, with their _sv_GW potentials at 520 eV. In, Ga and Zn count as bonded to O within 2.65, 2.35 and 2.5 Å, and to H within 2.45, 2.2 and 2.25, and H to O within 1.3.", "film's_making": "The film is modelled by 8 cubic, periodic and stoichiometric cells of 174 atoms, with no surface and no hydrogen of their own. A learned potential cooled each from a melt, at 10 K/ps from 1,900 to 700 K, at no pressure. r²SCAN relaxed the cells to zero pressure, though a cube keeps a shear stress of about 1 GPa, and aged them: it put a vacancy (neutral, and +2) or a proton at each O, or a hydride beside each metal atom, relaxed, undid that and relaxed again, and kept any form that was over 0.04 eV lower with no O–O or metal–metal bond. A wider search can still find lower ones. A sputtered or ALD film isn't made so, and its structure may differ.", "known_errors": "Against PySCF's r²SCAN with all electrons in 11 small molecules, the gradients at In, Ga and Zn were on average 10 to 12% too small with the usual potentials, and 2 to 4% with semicore ones, which free the next s and p shells. With either they were about 4% too small at O, and 3% too large at H. In four cells of amorphous InGaZnO₄, semicore potentials raised In's by 10%, Ga's by 9% and Zn's by 4%. No value here is corrected for that. In five defects' cells with the usual potentials, a cutoff of 600 eV or four k-points moved an element's in r²SCAN by under 1% on average. No larger cell was tried, and no second code has repeated a film.", "lab_check": "Against seven measured couplings of Zn, Ga and O in crystalline oxides and hydroxides, r²SCAN's median miss was 20%, which misses our bar of 15%, LAK's 20% and HSE06's 18%. r²SCAN's were 20 to 26% too small at three Ga, 43% at the one Zn, and up to 17% too large at three O. With semicore potentials, which we tried afterwards, its median miss was 18%. We found none at In or H, or in a film.", "series": "Quadrupole couplings: perfect cells of amorphous In–Ga–Zn oxide (In:Ga:Zn = 1:4:1)", "cell": {"name": "cell 6", "atoms": "In12 Ga48 Zn12 O102", "side_Å": 13.08, "film's_density_g/cm³": 5.53}, "¹¹⁵In": {"columns": "the atom (and its neighbours), its shortest and longest bonds in Å, C_Q in MHz in r²SCAN, LAK, HSE06 and semicore r²SCAN, and η in r²SCAN", "rows": ["0 (4 O) 2.02 2.08 -177 -175 -188 -197 0.82", "1 (6 O) 2.12 2.31 -133 -131 -138 -152 0.84", "2 (5 O) 2.03 2.18 133 131 139 146 0.54", "3 (6 O) 2.04 2.61 239 236 252 265 0.80", "4 (5 O) 2.10 2.12 142 140 151 155 0.75", "5 (5 O) 2.08 2.20 -144 -143 -152 175 0.98", "6 (4 O) 2.00 2.09 189 184 198 206 0.67", "7 (5 O) 2.07 2.14 247 243 259 280 0.45", "8 (6 O) 2.12 2.34 -109 -107 115 129 0.99", "9 (6 O) 2.04 2.35 -167 -165 -175 -188 0.97", "10 (5 O) 2.07 2.20 179 176 189 203 0.77", "11 (5 O) 2.04 2.44 -284 -280 -298 -302 0.84"], "mean_size_of_C_Q_MHz": {"all": {"r²SCAN": 178, "LAK": 176, "HSE06": 188, "semicore r²SCAN": 200}, "the 6 with 5 O": {"r²SCAN": 188, "LAK": 186, "HSE06": 198, "semicore r²SCAN": 210}, "the 4 with 6 O": {"r²SCAN": 162, "LAK": 160, "HSE06": 170, "semicore r²SCAN": 183}}}, "⁷¹Ga": {"columns": "the atom (and its neighbours), its shortest and longest bonds in Å, C_Q in MHz in r²SCAN, LAK, HSE06 and semicore r²SCAN, and η in r²SCAN", "rows": ["12 (4 O) 1.79 1.89 -20.3 -20.5 -21.3 -21.8 0.16", "13 (4 O) 1.80 1.89 11.1 11.2 -11.7 -12.3 1.00", "14 (4 O) 1.80 1.91 21.5 21.5 22.1 -23.7 0.98", "15 (5 O) 1.84 2.11 19.7 20.2 20.5 20.5 0.34", "16 (5 O) 1.87 2.06 -11.6 -11.7 -11.9 -12.6 0.61", "17 (4 O) 1.83 1.87 8.9 8.9 9.4 9.8 0.97", "18 (5 O) 1.87 2.02 -14.5 -14.6 -14.8 -15.8 0.87", "19 (4 O) 1.83 1.87 -18.5 -18.5 -19.3 -20.1 0.72", "20 (4 O) 1.82 1.89 -21.5 -21.6 -22.6 -23.4 0.62", "21 (6 O) 1.91 2.19 17.9 18.1 18.5 18.9 0.63", "22 (5 O) 1.87 2.00 9.0 8.9 9.1 10.3 0.78", "23 (4 O) 1.83 1.87 -14.9 -14.9 -15.7 -15.8 0.81", "24 (5 O) 1.86 2.09 20.0 20.2 20.8 21.2 0.59", "25 (4 O) 1.81 1.87 -7.1 -7.2 -7.6 -7.6 0.74", "26 (4 O) 1.82 1.88 11.8 11.7 12.1 -12.9 0.92", "27 (4 O) 1.83 1.86 6.1 6.1 6.2 6.5 0.77", "28 (4 O) 1.85 1.88 16.4 16.3 17.1 18.1 0.78", "29 (4 O) 1.82 1.88 -12.6 -12.7 -13.3 -14.3 0.47", "30 (4 O) 1.81 1.87 -11.2 -11.2 -11.6 -12.2 0.93", "31 (4 O) 1.81 1.87 -12.3 -12.3 -12.9 -13.3 0.88", "32 (4 O) 1.84 1.90 -18.9 -19.1 -20.2 -20.9 0.27", "33 (4 O) 1.85 1.86 -10.9 -10.9 -11.6 -12.0 0.27", "34 (5 O) 1.85 2.17 -30.6 -30.8 -31.9 -32.7 0.40", "35 (4 O) 1.80 1.98 28.5 28.8 29.4 30.4 0.27", "36 (4 O) 1.78 1.94 24.1 24.2 25.0 26.5 0.43", "37 (4 O) 1.81 1.85 20.5 20.4 21.1 22.1 0.48", "38 (4 O) 1.80 1.87 18.1 18.1 18.8 19.5 0.22", "39 (4 O) 1.80 1.87 15.9 15.9 16.5 17.3 0.93", "40 (4 O) 1.84 1.88 -8.8 -8.9 -9.2 -10.3 0.34", "41 (4 O) 1.80 1.86 -17.7 -17.7 -18.5 -19.6 0.12", "42 (4 O) 1.82 1.88 31.6 31.5 32.6 33.9 0.46", "43 (5 O) 1.86 2.06 -15.5 -15.5 -16.0 -16.7 0.28", "44 (4 O) 1.81 1.92 -17.3 -17.1 -17.9 -18.9 0.91", "45 (4 O) 1.77 1.86 -21.4 -21.3 -22.3 -22.6 0.44", "46 (4 O) 1.80 1.88 -17.7 -17.7 -18.4 -19.7 0.48", "47 (5 O) 1.84 2.12 16.0 16.3 16.6 -17.4 0.96", "48 (5 O) 1.87 1.99 -7.5 -7.6 -7.9 -8.1 0.60", "49 (4 O) 1.81 1.89 -11.3 -11.3 -11.9 -12.4 0.70", "50 (4 O) 1.82 1.85 -9.0 -8.9 -9.4 -10.1 0.98", "51 (4 O) 1.82 1.87 16.2 16.2 16.5 18.2 0.88", "52 (4 O) 1.81 1.90 13.9 13.8 14.6 15.0 0.92", "53 (4 O) 1.81 1.90 15.2 15.3 15.8 16.7 0.07", "54 (5 O) 1.89 2.08 10.1 10.4 10.7 -11.1 0.97", "55 (4 O) 1.82 1.93 -19.5 -19.7 -20.3 -21.2 0.94", "56 (4 O) 1.81 1.90 -16.7 -16.7 -17.2 -18.4 0.94", "57 (4 O) 1.82 1.89 -16.7 -16.8 -17.4 -18.4 0.61", "58 (4 O) 1.82 1.97 25.1 25.3 25.7 26.7 0.87", "59 (5 O) 1.84 2.05 -11.1 -11.3 -11.6 -11.6 0.58"], "mean_size_of_C_Q_MHz": {"all": {"r²SCAN": 16.1, "LAK": 16.2, "HSE06": 16.7, "semicore r²SCAN": 17.5}, "the 36 with 4 O": {"r²SCAN": 16.4, "LAK": 16.4, "HSE06": 17.0, "semicore r²SCAN": 17.8}, "the 11 with 5 O": {"r²SCAN": 15.1, "LAK": 15.2, "HSE06": 15.6, "semicore r²SCAN": 16.2}}}, "⁶⁷Zn": {"columns": "the atom (and its neighbours), its shortest and longest bonds in Å, C_Q in MHz in r²SCAN, LAK, HSE06 and semicore r²SCAN, and η in r²SCAN", "rows": ["60 (4 O) 1.92 2.24 47.6 48.5 47.8 50.1 0.55", "61 (5 O) 1.95 2.42 20.2 20.8 20.7 20.2 0.87", "62 (4 O) 1.92 2.08 -23.3 -23.5 -24.1 -24.0 0.79", "63 (5 O) 1.99 2.29 15.4 15.8 15.5 16.1 0.62", "64 (5 O) 1.94 2.23 13.0 13.3 13.5 13.4 0.54", "65 (4 O) 1.90 2.00 -13.4 -13.4 -13.6 -13.8 0.73", "66 (4 O) 1.92 2.04 -21.9 -22.0 -22.9 -22.7 0.78", "67 (4 O) 1.88 2.08 -25.9 -26.1 -27.1 -26.6 0.50", "68 (4 O) 1.92 2.07 -20.7 -20.9 -21.4 -20.8 0.80", "69 (4 O) 1.97 2.04 30.4 31.1 30.8 31.6 0.42", "70 (4 O) 1.92 2.05 23.7 24.0 23.9 23.9 0.26", "71 (4 O) 1.94 2.03 -18.5 -18.8 -19.1 -18.2 0.47"], "mean_size_of_C_Q_MHz": {"all": {"r²SCAN": 22.8, "LAK": 23.2, "HSE06": 23.4, "semicore r²SCAN": 23.5}, "the 9 with 4 O": {"r²SCAN": 25.0, "LAK": 25.4, "HSE06": 25.6, "semicore r²SCAN": 25.8}, "the 3 with 5 O": {"r²SCAN": 16.2, "LAK": 16.6, "HSE06": 16.6, "semicore r²SCAN": 16.6}}}, "¹⁷O": {"columns": "the atom (and its neighbours), its shortest and longest bonds in Å, C_Q in MHz in r²SCAN, LAK, HSE06 and semicore r²SCAN, and η in r²SCAN", "rows": ["72 (In2Ga) 1.83 2.11 4.68 4.30 4.92 4.69 0.33", "73 (Ga3) 1.85 1.91 7.09 6.73 7.26 7.12 0.12", "74 (Ga2Zn) 1.82 1.94 5.51 5.16 5.67 5.52 0.36", "75 (In2Ga) 1.87 2.16 5.51 5.01 5.80 5.52 0.12", "76 (Ga2Zn) 1.84 2.04 4.18 4.00 4.25 4.18 0.64", "77 (InGaZn) 1.80 2.16 4.54 4.13 4.77 4.55 0.73", "78 (Ga3) 1.85 1.86 5.08 4.67 5.30 5.10 0.22", "79 (Ga2Zn) 1.83 1.98 5.92 5.42 6.11 5.92 0.45", "80 (Ga3) 1.82 1.97 5.43 5.05 5.63 5.45 0.33", "81 (Ga2Zn) 1.83 1.93 5.86 5.44 6.07 5.88 0.09", "82 (InGaZn) 1.84 2.08 4.64 4.34 4.85 4.64 0.69", "83 (Ga3) 1.81 2.12 5.05 4.80 5.19 5.06 0.71", "84 (In2Ga) 1.87 2.18 5.34 5.03 5.55 5.33 0.72", "85 (InGaZn) 1.82 2.12 -4.36 -4.14 -4.50 -4.36 0.91", "86 (Ga2Zn) 1.83 1.94 4.87 4.51 5.05 4.89 0.30", "87 (Ga2Zn) 1.85 1.97 4.90 4.52 5.08 4.90 0.25", "88 (Ga2Zn2) 1.87 2.23 4.10 3.86 4.26 4.11 0.40", "89 (InGaZn) 1.82 2.19 4.20 4.02 4.33 4.21 0.57", "90 (Ga3) 1.89 1.89 6.21 5.77 6.45 6.23 0.24", "91 (InGa2) 1.85 2.14 5.16 4.83 5.40 5.15 0.31", "92 (Ga2Zn) 1.82 2.02 4.91 4.55 5.09 4.92 0.32", "93 (Ga3) 1.81 2.08 5.10 4.65 5.34 5.11 0.76", "94 (InGaZn) 1.84 2.07 5.65 5.22 5.88 5.66 0.94", "95 (Ga3) 1.83 2.11 4.03 3.70 4.24 4.04 0.21", "96 (In2GaZn) 1.87 2.34 2.62 2.43 2.73 2.63 0.90", "97 (In2Ga) 1.84 2.21 4.75 4.37 5.00 4.75 0.74", "98 (Ga3Zn) 1.85 2.24 -4.42 -4.22 -4.55 -4.43 0.31", "99 (Ga3) 1.88 1.94 4.70 4.43 4.81 4.71 0.23", "100 (InGaZn) 1.80 2.20 -3.93 -3.71 -4.11 -3.94 0.83", "101 (Ga2Zn) 1.87 1.92 6.36 6.09 6.47 6.37 0.46", "102 (Ga2Zn) 1.81 2.04 4.88 4.48 5.11 4.89 0.47", "103 (InGa2) 1.81 2.08 4.47 4.09 4.70 4.47 0.51", "104 (InGaZn2) 1.97 2.30 -2.00 -1.91 -2.05 -1.99 0.73", "105 (InGa2) 1.85 2.10 6.18 5.77 6.40 6.19 0.11", "106 (In2Ga) 1.85 2.19 5.09 4.80 5.23 5.09 0.33", "107 (In2Ga2) 1.85 2.20 3.70 3.56 3.75 3.70 0.44", "108 (Ga2Zn) 1.83 1.90 5.02 4.64 5.21 5.03 0.61", "109 (InGa2) 1.83 2.13 4.93 4.47 5.23 4.95 0.30", "110 (Ga2Zn) 1.80 1.94 4.35 3.91 4.55 4.36 0.78", "111 (Ga3) 1.86 1.94 6.04 5.74 6.18 6.05 0.38", "112 (InGa2) 1.87 2.10 6.68 6.31 6.84 6.68 0.20", "113 (InGaZn) 1.81 2.12 5.39 5.12 5.52 5.39 0.40", "114 (InGa2) 1.84 2.08 5.55 5.03 5.86 5.56 0.17", "115 (Ga2) 1.82 1.85 -4.80 -4.43 -5.06 -4.83 0.97", "116 (InGa2) 1.82 2.14 6.11 5.64 6.37 6.12 0.40", "117 (Ga3) 1.87 2.14 6.40 6.04 6.58 6.42 0.75", "118 (InGa2) 1.81 2.15 5.16 4.93 5.30 5.17 0.52", "119 (Ga2Zn) 1.83 1.99 5.68 5.29 5.86 5.70 0.66", "120 (InGa2) 1.86 2.11 5.78 5.39 6.02 5.79 0.13", "121 (Ga3) 1.81 2.05 5.57 5.18 5.75 5.58 0.34", "122 (Ga2Zn) 1.77 1.95 4.04 3.70 4.17 4.05 0.77", "123 (Ga3) 1.84 1.98 3.82 -3.61 3.94 -3.83 1.00", "124 (Ga2Zn) 1.86 2.00 4.98 4.57 5.18 4.99 0.66", "125 (Ga3) 1.84 1.89 5.82 5.43 6.02 5.85 0.20", "126 (Ga2Zn) 1.88 1.97 2.41 2.25 2.57 2.43 0.10", "127 (InGa2) 1.84 2.13 5.63 5.24 5.85 5.64 0.49", "128 (InGa2) 1.86 2.14 5.69 5.34 5.87 5.70 0.34", "129 (InGa2) 1.83 2.18 -4.84 -4.62 -4.93 -4.84 0.58", "130 (InGa2) 1.83 2.20 5.23 4.82 5.48 5.25 0.26", "131 (Ga3) 1.90 1.92 6.00 5.70 6.15 6.01 0.46", "132 (Ga2Zn2) 1.86 2.29 -3.27 -3.12 -3.40 -3.29 0.93", "133 (Ga2Zn) 1.85 1.96 4.59 4.27 4.77 4.60 0.87", "134 (Ga3) 1.82 2.01 3.75 3.53 3.88 3.77 0.43", "135 (InGa2) 1.92 2.04 4.22 3.90 4.43 4.22 0.59", "136 (InGaZn) 1.85 2.04 4.63 4.28 4.82 4.62 0.38", "137 (InGa2) 1.87 2.02 6.26 5.85 6.45 6.27 0.47", "138 (Ga2Zn) 1.81 1.95 4.98 4.62 5.18 4.99 0.40", "139 (Ga3) 1.83 1.97 5.82 5.49 5.98 5.84 0.43", "140 (InGaZn) 1.87 2.07 3.62 3.40 3.74 3.61 0.57", "141 (Ga2Zn) 1.86 2.03 -5.34 -5.04 -5.56 -5.36 0.93", "142 (InGa2) 1.80 2.31 -5.27 4.97 -5.45 -5.29 1.00", "143 (Ga2Zn) 1.83 1.95 5.16 4.78 5.37 5.18 0.30", "144 (GaZn2) 1.81 1.94 4.30 4.01 4.44 4.31 0.19", "145 (Ga3) 1.80 2.03 4.88 4.50 5.08 4.90 0.46", "146 (Ga3) 1.86 1.88 6.44 5.97 6.68 6.47 0.06", "147 (InGa3) 1.84 2.61 3.20 2.97 3.34 3.21 0.30", "148 (InGa2) 1.84 2.12 4.55 4.11 4.81 4.58 0.93", "149 (Ga3Zn) 1.95 2.02 -1.96 -1.87 -2.02 -1.96 0.81", "150 (Ga2Zn) 1.80 2.14 -4.72 -4.50 -4.88 -4.74 0.49", "151 (InGa2Zn) 1.91 2.16 -1.55 -1.44 -1.68 -1.56 0.23", "152 (In2Ga) 1.85 2.17 5.07 4.74 5.29 5.07 0.53", "153 (In2Ga2) 1.87 2.44 3.05 2.87 3.15 3.03 0.42", "154 (InGa2) 1.84 2.08 6.54 6.10 6.74 6.55 0.24", "155 (InGa2) 1.85 2.07 5.95 5.51 6.20 5.96 0.23", "156 (Ga3) 1.85 2.08 5.38 4.99 5.59 5.39 0.22", "157 (Ga3) 1.88 1.90 6.22 5.76 6.43 6.23 0.30", "158 (Ga2) 1.78 1.80 -5.29 -4.90 -5.56 -5.31 0.55", "159 (InGaZn) 1.84 2.00 5.35 4.98 5.58 5.36 0.27", "160 (Ga2Zn) 1.82 1.93 5.97 5.59 6.15 5.98 0.79", "161 (In2Ga) 1.87 2.15 5.88 5.37 6.15 5.88 0.08", "162 (InGa2) 1.82 2.10 5.64 5.26 5.84 5.64 0.73", "163 (Ga2Zn) 1.79 1.97 3.89 -3.67 -4.01 3.90 0.99", "164 (InGa2) 1.85 2.19 5.03 4.78 5.11 5.04 0.50", "165 (Ga3) 1.83 1.94 5.68 5.31 5.89 5.70 0.13", "166 (InGa2) 1.87 2.12 4.79 4.45 5.01 4.79 0.31", "167 (InGa2Zn) 1.81 2.42 4.09 3.89 4.23 4.10 0.86", "168 (InGaZn2) 1.82 2.24 -2.01 -1.89 -2.10 -2.03 0.60", "169 (InGa2Zn) 1.88 2.35 2.19 2.12 2.20 2.19 0.78", "170 (Ga2Zn) 1.86 1.92 4.44 4.14 4.62 4.46 0.21", "171 (Ga2Zn2) 1.86 2.14 3.32 3.07 3.42 3.31 0.57", "172 (InGa2) 1.81 2.18 5.43 5.07 5.64 5.45 0.74", "173 (In3) 2.03 2.14 5.39 4.98 5.65 5.37 0.36"], "mean_size_of_C_Q_MHz": {"all": {"r²SCAN": 4.87, "LAK": 4.54, "HSE06": 5.05, "semicore r²SCAN": 4.88}, "the 86 with 3 metals": {"r²SCAN": 5.17, "LAK": 4.82, "HSE06": 5.36, "semicore r²SCAN": 5.18}, "the 14 with 4 metals": {"r²SCAN": 2.96, "LAK": 2.8, "HSE06": 3.06, "semicore r²SCAN": 2.97}}}, "run_times": ["r²SCAN ground state, with core levels and field gradients, in VASP (174 atoms): 579 s on 16 vCPUs (Intel Xeon).", "LAK ground state, with core levels and field gradients, in VASP (174 atoms): 875 s on 16 vCPUs (Intel Xeon).", "HSE06 ground state, with core levels and field gradients, in VASP (174 atoms): 3,403 s on 16 vCPUs (AMD EPYC).", "semicore r²SCAN ground state, with core levels and field gradients, in VASP (174 atoms): 2,665 s on 16 vCPUs (AMD EPYC)."]}